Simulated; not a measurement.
{"formula": "Tl3V5O14", "space_group": "P31m", "property": "infrared spectrum", "method": {"name": "r²SCAN, from the harmonic vibrations at Γ and the Born charges", "program": "dft", "known_error": "In our tests of r²SCAN on 200 measured infrared and Raman lines of 41 crystals, half of the frequencies were within 1.6% and nine in ten within 7%, soft ones worst, but no intensity was compared with a measurement."}, "notes": ["By symmetry, the optical modes are 12A1 + 21E, seen in both Raman and infrared spectra; and 9A2, seen in neither.", "Only a few kinds of bond are examined in naming a mode's motion, so it may also stretch others.", "The lines are at their harmonic, transverse frequencies. Stability away from Γ wasn't calculated. Intensities are areas, averaged over directions and for a mole of the formula as it's written. A relative one has the largest as 100, and is null where symmetry forbids the line. Brackets give the direction of the field that is absorbed. Only the main shares of the kinetic energy are given.", "The values leave out spin–orbit coupling.", "The remaining notes are on the crystal's structure and ground state.", "In our tests on thirteen oxides of pentavalent V, the gap in r²SCAN was from 13% narrower than the measured one to 30% wider, and more often wider."], "values": {"infrared_active_lines": 33, "strongest_line_cm-1": 649, "its_intensity_km_per_mol": 8881, "total_intensity_km_per_mol": 32636, "highest_polar_longitudinal_frequency_cm-1": 1050, "lines": [{"frequency_cm-1": 32, "symmetry": "A1 (∥ c)", "relative_intensity": 0, "raman_active": true, "kinetic_energy": "Tl 99%"}, {"frequency_cm-1": 36, "symmetry": "E (⊥ c)", "relative_intensity": 0, "raman_active": true, "kinetic_energy": "Tl 90%"}, {"frequency_cm-1": 47, "symmetry": "E (⊥ c)", "relative_intensity": 0, "raman_active": true, "kinetic_energy": "Tl 97%"}, {"frequency_cm-1": 48, "symmetry": "A2", "relative_intensity": null, "raman_active": false, "kinetic_energy": "Tl 96%"}, {"frequency_cm-1": 53, "symmetry": "E (⊥ c)", "relative_intensity": 1, "raman_active": true, "kinetic_energy": "Tl 53%, V 25%, O 22%"}, {"frequency_cm-1": 67, "symmetry": "A1 (∥ c)", "relative_intensity": 1, "raman_active": true, "kinetic_energy": "O 43%, Tl 31%, V 26%"}, {"frequency_cm-1": 70, "symmetry": "A2", "relative_intensity": null, "raman_active": false, "kinetic_energy": "O 83%, V 17%"}, {"frequency_cm-1": 80, "symmetry": "E (⊥ c)", "relative_intensity": 0, "raman_active": true, "kinetic_energy": "O 70%, V 27%"}, {"frequency_cm-1": 88, "symmetry": "A1 (∥ c)", "relative_intensity": 0, "raman_active": true, "kinetic_energy": "O 64%, V 23%"}, {"frequency_cm-1": 111, "symmetry": "E (⊥ c)", "relative_intensity": 3, "raman_active": true, "kinetic_energy": "O 84%, V 16%"}, {"frequency_cm-1": 116, "symmetry": "A2", "relative_intensity": null, "raman_active": false, "kinetic_energy": "O 70%, V 28%"}, {"frequency_cm-1": 144, "symmetry": "E (⊥ c)", "relative_intensity": 3, "raman_active": true, "kinetic_energy": "O 78%, V 22%"}, {"frequency_cm-1": 157, "symmetry": "A2", "relative_intensity": null, "raman_active": false, "kinetic_energy": "V 58%, O 41%"}, {"frequency_cm-1": 163, "symmetry": "E (⊥ c)", "relative_intensity": 5, "raman_active": true, "kinetic_energy": "O 65%, V 35%"}, {"frequency_cm-1": 204, "symmetry": "A1 (∥ c)", "relative_intensity": 0, "raman_active": true, "kinetic_energy": "O 54%, V 46%"}, {"frequency_cm-1": 220, "symmetry": "E (⊥ c)", "relative_intensity": 37, "raman_active": true, "kinetic_energy": "O 80%, V 19%"}, {"frequency_cm-1": 238, "symmetry": "E (⊥ c)", "relative_intensity": 0, "raman_active": true, "kinetic_energy": "O 85%, V 15%"}, {"frequency_cm-1": 279, "symmetry": "A1 (∥ c)", "relative_intensity": 0, "raman_active": true, "kinetic_energy": "O 96%"}, {"frequency_cm-1": 296, "symmetry": "E (⊥ c)", "relative_intensity": 0, "raman_active": true, "kinetic_energy": "O 81%, V 19%"}, {"frequency_cm-1": 300, "symmetry": "E (⊥ c)", "relative_intensity": 37, "raman_active": true, "kinetic_energy": "O 64%, V 36%"}, {"frequency_cm-1": 304, "symmetry": "A2", "relative_intensity": null, "raman_active": false, "kinetic_energy": "O 60%, V 40%"}, {"frequency_cm-1": 340, "symmetry": "E (⊥ c)", "relative_intensity": 21, "raman_active": true, "kinetic_energy": "O 82%, V 18%"}, {"frequency_cm-1": 343, "symmetry": "E (⊥ c)", "relative_intensity": 3, "raman_active": true, "kinetic_energy": "O 84%, V 16%"}, {"frequency_cm-1": 360, "symmetry": "E (⊥ c)", "relative_intensity": 18, "raman_active": true, "kinetic_energy": "O 80%, V 20%"}, {"frequency_cm-1": 366, "symmetry": "A1 (∥ c)", "relative_intensity": 0, "raman_active": true, "kinetic_energy": "O 88%"}, {"frequency_cm-1": 377, "symmetry": "E (⊥ c)", "relative_intensity": 8, "raman_active": true, "kinetic_energy": "O 82%, V 18%"}, {"frequency_cm-1": 404, "symmetry": "A2", "relative_intensity": null, "raman_active": false, "kinetic_energy": "O 79%, V 21%"}, {"frequency_cm-1": 417, "symmetry": "E (⊥ c)", "relative_intensity": 18, "raman_active": true, "kinetic_energy": "O 72%, V 28%"}, {"frequency_cm-1": 429, "symmetry": "A1 (∥ c)", "relative_intensity": 1, "raman_active": true, "kinetic_energy": "O 67%, V 33%"}, {"frequency_cm-1": 467, "symmetry": "E (⊥ c)", "relative_intensity": 9, "raman_active": true, "kinetic_energy": "V 52%, O 48%"}, {"frequency_cm-1": 483, "symmetry": "A1 (∥ c)", "relative_intensity": 4, "raman_active": true, "kinetic_energy": "O 69%, V 31%"}, {"frequency_cm-1": 507, "symmetry": "A1 (∥ c)", "relative_intensity": 0, "raman_active": true, "kinetic_energy": "O 58%, V 42%"}, {"frequency_cm-1": 510, "symmetry": "A2", "relative_intensity": null, "raman_active": false, "kinetic_energy": "O 99%", "motion": "stretches V–O"}, {"frequency_cm-1": 649, "symmetry": "E (⊥ c)", "relative_intensity": 100, "raman_active": true, "kinetic_energy": "O 76%, V 24%", "motion": "stretches V–O"}, {"frequency_cm-1": 705, "symmetry": "E (⊥ c)", "relative_intensity": 62, "raman_active": true, "kinetic_energy": "O 60%, V 40%", "motion": "stretches V–O"}, {"frequency_cm-1": 816, "symmetry": "A2", "relative_intensity": null, "raman_active": false, "kinetic_energy": "O 86%", "motion": "stretches V–O"}, {"frequency_cm-1": 868, "symmetry": "A1 (∥ c)", "relative_intensity": 3, "raman_active": true, "kinetic_energy": "O 85%, V 15%", "motion": "stretches V–O"}, {"frequency_cm-1": 893, "symmetry": "E (⊥ c)", "relative_intensity": 0, "raman_active": true, "kinetic_energy": "O 81%, V 19%", "motion": "stretches V–O"}, {"frequency_cm-1": 944, "symmetry": "A2", "relative_intensity": null, "raman_active": false, "kinetic_energy": "O 81%, V 19%", "motion": "stretches V–O"}, {"frequency_cm-1": 946, "symmetry": "A1 (∥ c)", "relative_intensity": 9, "raman_active": true, "kinetic_energy": "O 82%, V 18%", "motion": "stretches V–O"}, {"frequency_cm-1": 998, "symmetry": "E (⊥ c)", "relative_intensity": 0, "raman_active": true, "kinetic_energy": "O 77%, V 23%", "motion": "stretches V–O"}, {"frequency_cm-1": 1008, "symmetry": "A1 (∥ c)", "relative_intensity": 20, "raman_active": true, "kinetic_energy": "O 75%, V 25%", "motion": "stretches V–O"}]}, "structure": {"cell": {"a": 8.685, "c": 5.183}, "sites": [["Tl", "3c", 0.3889, 0, 0], ["V", "2b", "1/3", "2/3", 0.4713], ["V", "3c", 0.7719, 0, 0.4792], ["O", "2b", "1/3", "2/3", 0.7857], ["O", "3c", 0.1676, 0, 0.409], ["O", "3c", 0.7539, 0, 0.7856], ["O", "6d", 0.1688, 0.7072, 0.3558]], "relaxed_in": "r²SCAN", "starting_structure": "a measured one from the Crystallography Open Database"}, "ground_state": {"method": "r²SCAN", "program": "dft", "energy_above_hull_meV_per_atom": 0, "magnetic_order": "none"}, "notes_on_the_results": {"notes": ["The Born charges, as means over directions and each element's atoms, are 1.85 for Tl, 5.37 for V and −2.31 for O. A line's dipole needn't follow from the mean Born charges, since their principal values run from 2.83 to 8.03 for V and from −5.99 to −0.58 for O."]}, "run_times": {"this_property": ["r²SCAN DFPT Γ-point phonons, permittivity and Born charges with their ground state (22 atoms, 54 k-points, further k-points of its own for the field's response): 93 s on 16 vCPUs (AMD EPYC).", "r²SCAN DFPT Γ-point phonons with their ground state (22 atoms, 225 k-points): 1.7 min on 16 vCPUs (AMD EPYC).", "Together these used 52 vCPU-minutes."]}}